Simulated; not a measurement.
{"formula": "K2ErTmTe4", "space_group": "P2/m", "property": "orbital make-up of the electronic states", "method": {"name": "r²SCAN+rVV10, with Löwdin's projections of the states", "program": "our DFT code", "known_error": "In our tests on 61 crystals, our DFT code and VASP agreed within 0.05 eV on a centre and 1 point on a share nine times in ten, but another choice of orbitals often changes a share by 10 to 60% of itself, and typically moves a centre by 0.1 eV, or by 0.3 for an early metal's d and 0.7 for a metal's p."}, "notes": ["Our DFT code projects the states on free atoms' orbitals, made orthogonal by Löwdin's method, and our own script averages over energy, so counts and shares are approximate.", "A shell's centre is the mean energy of the middle 80% of its filled states, over all its element's atoms, and its marks are the means around their 10% and 90% points. Its count includes its share of the bonds, so a formally empty shell has one too.", "Energies are from the valence-band top, and states are counted down to −17 eV. A shell may have gaps between its marks, so its centre is a mean and needn't be a level. Weight in a distant band can pull a mark far out, and the centre too.", "The shares of the highest filled and the lowest empty state are means over any states that are degenerate with them. Those within 0.3 eV can differ, since a flatter band nearby can outweigh that state.", "The rest of the states lies in shells that aren't named, such as most elements' outer s, or in no orbital, as between the atoms. Most metals' empty p shells aren't projected on, so their neighbours' counts and shares take in part of that weight.", "The d shells of Er and Tm are wide enough to take in part of the neighbours' states, so their weight in the filled states can be too high.", "These states are calculated without spin–orbit coupling, which would split Te 5p.", "The remaining notes are on the crystal's structure and ground state.", "Er and Tm are calculated as trivalent, with their 4f electrons held in the core, so those moments and levels are left out. Their PAW files are pslibrary's, regenerated with an added f projector that was set by agreement with VASP.", "Tm's empty 4f level may really lie below the conduction band, and narrow the gap.", "The gap in r²SCAN+rVV10 is typically 20 to 30% too narrow, by our tests.", "With spin–orbit coupling a gap in r²SCAN+rVV10 is usually too narrow, so it needn't be nearer the real one than the gap without.", "The ground state's values with spin–orbit coupling are our DFT code's without it, plus the changes that VASP finds in r²SCAN, since our DFT code can't add it with our PAW files that hold 4f electrons in the core."], "caution": "The crystal's structure or ground state is in some doubt; see the notes after the results.", "structure": {"cell": {"a": 7.642, "b": 4.414, "c": 8.486, "beta": 107.49}, "sites": [["K", "1a", 0, 0, 0], ["K", "1e", 0.5, 0.5, 0], ["Er", "1f", 0, 0.5, 0.5], ["Tm", "1g", 0.5, 0, 0.5], ["Te", "2m", 0.2374, 0, 0.7093], ["Te", "2n", 0.2645, 0.5, 0.2912]], "relaxed_in": "r²SCAN+rVV10", "starting_structure": "a calculated one from the Alexandria database"}, "values": {"filled_shells": {"K 3p": {"electrons_per_atom": 6.0, "centre_eV": -13.89, "lower_mark_eV": -14.0, "upper_mark_eV": -13.8}, "Er 5d": {"electrons_per_atom": 1.8, "centre_eV": null, "lower_mark_eV": null, "upper_mark_eV": -1.3}, "Tm 5d": {"electrons_per_atom": 1.8, "centre_eV": null, "lower_mark_eV": null, "upper_mark_eV": -1.3}, "Te 5s": {"electrons_per_atom": 1.7, "centre_eV": -10.25, "lower_mark_eV": -10.7, "upper_mark_eV": -9.7}, "Te 5p": {"electrons_per_atom": 4.8, "centre_eV": -1.83, "lower_mark_eV": -3.1, "upper_mark_eV": -0.8}}, "shares_within_0.3_eV_of_the_valence_band_top_percent": {"Te 5p": 95, "Er 5d": 2, "Tm 5d": 2, "the rest": 2}, "shares_within_0.3_eV_of_the_conduction_band_bottom_percent": {"Er 5d": 40, "Tm 5d": 37, "Te 5p": 7, "the rest": 15}, "shares_of_the_highest_filled_state_percent": {"Te 5p": 99, "the rest": 1}, "shares_of_the_lowest_empty_state_percent": {"Tm 5d": 40, "Er 5d": 38, "Te 5p": 6, "the rest": 16}}, "ground_state": {"method": "r²SCAN+rVV10", "program": "our DFT code", "energy_above_hull_meV_per_atom": 0, "magnetic_order_without_4f_moments": "none"}, "notes_on_the_results": {"notes": ["Part of Er 5d lies far down, among the s bands, which pull its lower mark down to −9.3 eV, and can pull its centre too, which comes out at −2.65 eV, so neither is given as a value.", "Part of Tm 5d lies far down, among the s bands, which pull its lower mark down to −9.4 eV, and can pull its centre too, which comes out at −2.68 eV, so neither is given as a value.", "The highest energy at which K 3p holds most of the states is −13.83 eV, and the next band begins 2.75 eV above that.", "The remaining notes are on the crystal's structure and ground state.", "The ground state's band edges weren't searched for again with spin–orbit coupling, so its gap with that may be too wide."]}, "run_times": {"this_property": ["Our DFT code, r²SCAN+rVV10 single point with density of states (8 atoms, 72 k-points, 728-point k-mesh for the density of states): 26 s on 16 vCPUs (AMD EPYC)."]}}